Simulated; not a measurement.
{"formula": "Sr2MgNi2", "space_group": "Immm", "property": "relaxed structure and formation energy", "method": {"name": "r²SCAN", "program": "dft", "known_error": "On alloys and other crystals with few anions or none in our tests, it missed measured formation enthalpies by 0.05 eV per atom and volumes by 1.5% on average. Its competing phases and elements may have used any of our builds. Put on one zero, their energies agreed within 0.13 meV per atom in nine of ten, but about one magnetic run in fifty ended in another state."}, "notes": ["A learned potential took the relaxation's first steps, and DFT finished it. No distortion of lower symmetry was looked for, except any that an order of spins or orbitals brings, so the crystal may be unstable against one.", "The hull is built from a list of measured and predicted phases of these elements, in the same method. Most of those were relaxed by a learned potential and then loosely by DFT, which in a few left the potential's cell as it was.", "In our tests the cohesive energies of 22 transition metals missed by 0.4 eV per atom on average, and a compound carries its elements' errors in proportion.", "The states at the Fermi level are averaged over about 0.1 eV.", "Our list of phases has no other structure of this formula, so none was compared."], "structure": {"cell": {"a": 4.303, "b": 5.867, "c": 9.541}, "sites": [["Sr", "4i", 0, 0, 0.3002], ["Mg", "2b", 0, 0.5, 0.5], ["Ni", "4g", 0, 0.2974, 0]], "relaxed_in": "r²SCAN", "before_relaxation": {"source": "a calculated one from the Alexandria database", "space_group": "Immm", "cell": {"a": 4.347, "b": 5.861, "c": 9.544}, "sites": [["Sr", "4i", 0, 0, 0.2997], ["Mg", "2b", 0, 0.5, 0.5], ["Ni", "4g", 0, 0.292, 0]]}}, "values": {"formation_energy_eV_per_atom": 0.041, "energy_above_hull_meV_per_atom": 141, "cohesive_energy_eV_per_atom": 2.88, "band_gap_eV": 0.0, "states_at_fermi_level_per_eV_per_atom": 0.53, "unenhanced_sommerfeld_coefficient_mJ_per_K2_per_mol_of_atoms": 1.26, "density_g_per_cm3": 4.37, "volume_Å3_per_atom": 24.08, "magnetic_order": "none", "dimensions_of_bonding": 3, "is_polar": false, "nearest_neighbours_Å": {"Ni–Ni": 2.38, "Mg–Ni": 2.77, "Sr–Ni": 3.11}, "neighbours": {"Sr": "6 Ni (4 at 3.11 and 2 at 3.35 Å), 4 Mg (2 at 3.50 and 2 at 3.58 Å) and 5 Sr (4 at 3.76 and 1 at 3.81 Å)", "Mg": "4 Ni at 2.77 Å and 8 Sr (4 at 3.50 and 4 at 3.58 Å) [icosahedron]", "Ni": "1 Ni at 2.38 Å, 2 Mg at 2.77 Å and 6 Sr (4 at 3.11 and 2 at 3.35 Å)"}, "lowest_mixture_of_other_formulas": [{"formula": "MgNi2", "space_group": "P6_3/mmc", "share_of_atoms": 0.6, "formation_energy_eV_per_atom": -0.167, "structure_is_from": "the Materials Project"}, {"formula": "Sr", "share_of_atoms": 0.4}], "energy_above_that_mixture_meV_per_atom": 141}, "notes_on_the_results": {"notes": ["The formation energy is relative to fcc Sr (ferromagnetic in r²SCAN, unlike the real metal; the moments lower that metal by about 8 meV per Sr atom), hcp Mg and ferromagnetic fcc Ni.", "No lower state came from starting with parallel or opposed spins."]}, "run_times": {"relaxation_and_ground_state": ["The learned potential PET-OMat, first guess at the structure, which DFT may not use (5 atoms): 7 s on 4 vCPUs (AMD EPYC).", "r²SCAN single point, 8 runs: from 5 s (5 atoms, 256 k-points, light settings) to 15 s (10 atoms, 128 k-points, spin-polarised, light settings) on 4 vCPUs, summing to 77 s.", "r²SCAN single point, 3 runs (10 atoms, 128 k-points, spin-polarised, light settings): 8 s each on 16 vCPUs (AMD EPYC), summing to 24 s.", "r²SCAN relaxation (5 atoms, 320 k-points, 6 steps): 12 s on 4 vCPUs (AMD EPYC).", "r²SCAN relaxation (5 atoms, 800 k-points, 4 steps): 9 s on 16 vCPUs (AMD EPYC).", "r²SCAN single point with band energies (5 atoms, 432 k-points, bands at 323 k-points): 9 s on 16 vCPUs (AMD EPYC).", "Together these used 18 vCPU-minutes."]}}